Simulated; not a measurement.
{"series": "Ions by the loss of L from W(CO)4L (L neutral), in the gas", "what_changes": "the ligand L", "about": "These values are gathered from the members' own records, and the series may have further members that aren't given here. A pair of members is compared in the methods that have both. The methods disagree on it if two put it in opposite orders, each by more than any stated margin, and it's otherwise too close to tell if one is within that margin. Signs are counted likewise. A percentage is null where the mean size is within the margin. Agreement between methods doesn't show that they're right.", "quantities": [{"quantity": "the threshold at 0 K of dissociative ionisation, in eV", "methods_and_checks": ["A threshold is the least energy that an electron has to bring for the parts at rest, with no barrier or resonance calculated, and a negative one means that the step gives out energy. Single points in PySCF, in a triple-zeta basis with diffuse functions (quadruple zeta for CCSD(T)), on ωB97X-D3(BJ) structures, with a shared spin–orbit shift and, unless the value is vertical, zero-point energy. A member may never have been made. Each ion has the lowest form that any start reached. Other isomers weren't searched for, and may lie lower. The check that follows covers only the members that are marked as within it. On 16 measured thresholds of dissociative ionisation (of halomethanes, three hydrides and three carbonyls), ωB97M-V is off by a mean of 0.25 eV (2.1%), which passes the limit of 3% that was set beforehand, as do its trends."], "members": [{"member": "e⁻ + W(C2H4)(CO)4 → W(CO)4⁺ + C2H4 + 2 e⁻ (L = C2H4, ethylene)", "note": "ωB97M-V lies 0.43 eV outside the other functionals' range for this value, so the main value is unsure. In smaller compounds of transition metals where it did so, CCSD(T) usually lay towards the others.", "ωB97M-V": 9.61, "PBE0-D3(BJ)": 10.04, "r²SCAN-D4": 10.16, "B2GP-PLYP-D3(BJ)": 10.1}, {"member": "e⁻ + W(vtms)(CO)4 → W(CO)4⁺ + SiMe3(vinyl) + 2 e⁻ (L = vtms, vinyltrimethylsilane)", "note": "W(vtms)(CO)4 has 1 further W–H contact at a bonding distance (2.14 Å). ωB97M-V lies 0.38 eV outside the other functionals' range for this value, so the main value is unsure. In smaller compounds of transition metals where it did so, CCSD(T) usually lay towards the others.", "ωB97M-V": 9.95, "PBE0-D3(BJ)": 10.33, "r²SCAN-D4": 10.41, "B2GP-PLYP-D3(BJ)": 10.55}, {"member": "e⁻ + W(C2Me2)(CO)4 → W(CO)4⁺ + MeC≡CMe + 2 e⁻ (L = C2Me2, 2-butyne)", "note": "ωB97M-V lies 0.37 eV outside the other functionals' range for this value, so the main value is unsure. In smaller compounds of transition metals where it did so, CCSD(T) usually lay towards the others.", "ωB97M-V": 10.38, "PBE0-D3(BJ)": 10.76, "r²SCAN-D4": 10.84, "B2GP-PLYP-D3(BJ)": 10.83}, {"member": "e⁻ + W(CO)5 → W(CO)4⁺ + CO + 2 e⁻ (L = CO, carbonyl)", "note": "ωB97M-V lies 0.59 eV outside the other functionals' range for this value, so the main value is unsure. In smaller compounds of transition metals where it did so, CCSD(T) usually lay towards the others.", "ωB97M-V": 9.66, "PBE0-D3(BJ)": 10.25, "r²SCAN-D4": 10.44, "B2GP-PLYP-D3(BJ)": 10.3}, {"member": "e⁻ + W(CO)4(N2) → W(CO)4⁺ + N2 + 2 e⁻ (L = N2, dinitrogen)", "note": "ωB97M-V lies 0.54 eV outside the other functionals' range for this value, so the main value is unsure. In smaller compounds of transition metals where it did so, CCSD(T) usually lay towards the others.", "ωB97M-V": 8.79, "PBE0-D3(BJ)": 9.33, "r²SCAN-D4": 9.54, "B2GP-PLYP-D3(BJ)": 9.41}, {"member": "e⁻ + W(CO)4(CNMe) → W(CO)4⁺ + CNMe + 2 e⁻ (L = CNMe, methyl isocyanide)", "note": "ωB97M-V lies 0.58 eV outside the other functionals' range for this value, so the main value is unsure. In smaller compounds of transition metals where it did so, CCSD(T) usually lay towards the others.", "ωB97M-V": 9.89, "PBE0-D3(BJ)": 10.47, "r²SCAN-D4": 10.64, "B2GP-PLYP-D3(BJ)": 10.58}, {"member": "e⁻ + W(CO)4(PF3) → W(CO)4⁺ + PF3 + 2 e⁻ (L = PF3, trifluorophosphine)", "note": "ωB97M-V lies 0.46 eV outside the other functionals' range for this value, so the main value is unsure. In smaller compounds of transition metals where it did so, CCSD(T) usually lay towards the others.", "ωB97M-V": 9.6, "PBE0-D3(BJ)": 10.06, "r²SCAN-D4": 10.19, "B2GP-PLYP-D3(BJ)": 10.24}, {"member": "e⁻ + W(CO)4(PH3) → W(CO)4⁺ + PH3 + 2 e⁻ (L = PH3, phosphine)", "note": "ωB97M-V lies 0.51 eV outside the other functionals' range for this value, so the main value is unsure. In smaller compounds of transition metals where it did so, CCSD(T) usually lay towards the others.", "ωB97M-V": 9.4, "PBE0-D3(BJ)": 9.9, "r²SCAN-D4": 9.99, "B2GP-PLYP-D3(BJ)": 10.1}, {"member": "e⁻ + W(CO)4(PMe3) → W(CO)4⁺ + PMe3 + 2 e⁻ (L = PMe3, trimethylphosphine)", "note": "ωB97M-V lies 0.53 eV outside the other functionals' range for this value, so the main value is unsure. In smaller compounds of transition metals where it did so, CCSD(T) usually lay towards the others.", "ωB97M-V": 9.99, "PBE0-D3(BJ)": 10.52, "r²SCAN-D4": 10.6, "B2GP-PLYP-D3(BJ)": 10.76}, {"member": "e⁻ + W(CO)4(NH3) → W(CO)4⁺ + NH3 + 2 e⁻ (L = NH3, ammine)", "note": "ωB97M-V lies 0.43 eV outside the other functionals' range for this value, so the main value is unsure. In smaller compounds of transition metals where it did so, CCSD(T) usually lay towards the others.", "ωB97M-V": 9.34, "PBE0-D3(BJ)": 9.77, "r²SCAN-D4": 9.92, "B2GP-PLYP-D3(BJ)": 9.92}, {"member": "e⁻ + W(CO)4(NMe3) → W(CO)4⁺ + NMe3 + 2 e⁻ (L = NMe3, trimethylamine)", "note": "ωB97M-V lies 0.40 eV outside the other functionals' range for this value, so the main value is unsure. In smaller compounds of transition metals where it did so, CCSD(T) usually lay towards the others.", "ωB97M-V": 9.56, "PBE0-D3(BJ)": 9.96, "r²SCAN-D4": 10.12, "B2GP-PLYP-D3(BJ)": 10.26}, {"member": "e⁻ + W(CO)4(py) → W(CO)4⁺ + pyridine + 2 e⁻ (L = py, pyridine)", "note": "ωB97M-V lies 0.46 eV outside the other functionals' range for this value, so the main value is unsure. In smaller compounds of transition metals where it did so, CCSD(T) usually lay towards the others.", "ωB97M-V": 9.55, "PBE0-D3(BJ)": 10.01, "r²SCAN-D4": 10.18, "B2GP-PLYP-D3(BJ)": 10.26}, {"member": "e⁻ + W(CO)4(NCMe) → W(CO)4⁺ + MeCN + 2 e⁻ (L = NCMe, acetonitrile)", "note": "W(CO)4(NCMe) has 1 further W–C contact at a bonding distance (2.12 Å). ωB97M-V lies 0.41 eV outside the other functionals' range for this value, so the main value is unsure. In smaller compounds of transition metals where it did so, CCSD(T) usually lay towards the others.", "ωB97M-V": 9.5, "PBE0-D3(BJ)": 9.91, "r²SCAN-D4": 10.08, "B2GP-PLYP-D3(BJ)": 9.97}, {"member": "e⁻ + W(CO)4(OH2) → W(CO)4⁺ + H2O + 2 e⁻ (L = OH2, aqua)", "note": "ωB97M-V lies 0.37 eV outside the other functionals' range for this value, so the main value is unsure. In smaller compounds of transition metals where it did so, CCSD(T) usually lay towards the others.", "ωB97M-V": 8.99, "PBE0-D3(BJ)": 9.36, "r²SCAN-D4": 9.54, "B2GP-PLYP-D3(BJ)": 9.52}, {"member": "e⁻ + W(CO)4(thf) → W(CO)4⁺ + THF + 2 e⁻ (L = thf, tetrahydrofuran)", "note": "ωB97M-V lies 0.37 eV outside the other functionals' range for this value, so the main value is unsure. In smaller compounds of transition metals where it did so, CCSD(T) usually lay towards the others.", "ωB97M-V": 9.39, "PBE0-D3(BJ)": 9.76, "r²SCAN-D4": 9.95, "B2GP-PLYP-D3(BJ)": 10.04}, {"member": "e⁻ + W(CO)4(SMe2) → W(CO)4⁺ + Me2S + 2 e⁻ (L = SMe2, dimethyl sulfide)", "note": "ωB97M-V lies 0.49 eV outside the other functionals' range for this value, so the main value is unsure. In smaller compounds of transition metals where it did so, CCSD(T) usually lay towards the others.", "ωB97M-V": 9.51, "PBE0-D3(BJ)": 10.0, "r²SCAN-D4": 10.13, "B2GP-PLYP-D3(BJ)": 10.23}], "agreement": {"margin": 0.05, "all methods": {"on_each_member's_sign": {"agree": 16, "disagree": 0}, "on_each_pair's_order": {"agree": 93, "disagree": 6, "too_close_to_tell": 21}}, "PBE0-D3(BJ) against ωB97M-V": {"on_each_member's_sign": {"agree": 16, "disagree": 0}, "on_each_pair's_order": {"agree": 100, "disagree": 1, "too_close_to_tell": 19}, "mean_difference": 0.457, "mean_absolute_difference_as_percent_of_the_mean_size": 4.8, "mean_absolute_difference_in_changes_between_members_as_percent_of_their_mean_size": 20.4}, "r²SCAN-D4 against ωB97M-V": {"on_each_member's_sign": {"agree": 16, "disagree": 0}, "on_each_pair's_order": {"agree": 100, "disagree": 1, "too_close_to_tell": 19}, "mean_difference": 0.601, "mean_absolute_difference_as_percent_of_the_mean_size": 6.3, "mean_absolute_difference_in_changes_between_members_as_percent_of_their_mean_size": 24.1}, "B2GP-PLYP-D3(BJ) against ωB97M-V": {"on_each_member's_sign": {"agree": 16, "disagree": 0}, "on_each_pair's_order": {"agree": 97, "disagree": 4, "too_close_to_tell": 19}, "mean_difference": 0.622, "mean_absolute_difference_as_percent_of_the_mean_size": 6.5, "mean_absolute_difference_in_changes_between_members_as_percent_of_their_mean_size": 26.4}}}, {"quantity": "the threshold at 0 K of dissociative attachment, with the electron on what remains, in eV", "methods_and_checks": ["A threshold is the least energy that an electron has to bring for the parts at rest, with no barrier or resonance calculated, and a negative one means that the step gives out energy. Single points in PySCF, in a triple-zeta basis with diffuse functions (quadruple zeta for CCSD(T)), on ωB97X-D3(BJ) structures, with a shared spin–orbit shift and, unless the value is vertical, zero-point energy. A member may never have been made. Each ion has the lowest form that any start reached. Other isomers weren't searched for, and may lie lower. Thresholds of attachment aren't checked against measurements."], "members": [{"member": "e⁻ + W(C2H4)(CO)4 → W(CO)4⁻ + C2H4 (L = C2H4, ethylene)", "ωB97M-V": -0.08, "PBE0-D3(BJ)": -0.22, "r²SCAN-D4": -0.36, "B2GP-PLYP-D3(BJ)": -0.19}, {"member": "e⁻ + W(vtms)(CO)4 → W(CO)4⁻ + SiMe3(vinyl) (L = vtms, vinyltrimethylsilane)", "note": "W(vtms)(CO)4 has 1 further W–H contact at a bonding distance (2.14 Å).", "ωB97M-V": 0.26, "PBE0-D3(BJ)": 0.07, "r²SCAN-D4": -0.11, "B2GP-PLYP-D3(BJ)": 0.26}, {"member": "e⁻ + W(C2Me2)(CO)4 → W(CO)4⁻ + MeC≡CMe (L = C2Me2, 2-butyne)", "ωB97M-V": 0.7, "PBE0-D3(BJ)": 0.5, "B2GP-PLYP-D3(BJ)": 0.54}, {"member": "e⁻ + W(CO)5 → W(CO)4⁻ + CO (L = CO, carbonyl)", "ωB97M-V": -0.03, "PBE0-D3(BJ)": -0.01, "r²SCAN-D4": -0.08, "B2GP-PLYP-D3(BJ)": 0.01}, {"member": "e⁻ + W(CO)4(N2) → W(CO)4⁻ + N2 (L = N2, dinitrogen)", "ωB97M-V": -0.9, "PBE0-D3(BJ)": -0.93, "r²SCAN-D4": -0.98, "B2GP-PLYP-D3(BJ)": -0.88}, {"member": "e⁻ + W(CO)4(CNMe) → W(CO)4⁻ + CNMe (L = CNMe, methyl isocyanide)", "ωB97M-V": 0.2, "PBE0-D3(BJ)": 0.22, "r²SCAN-D4": 0.12, "B2GP-PLYP-D3(BJ)": 0.3}, {"member": "e⁻ + W(CO)4(PF3) → W(CO)4⁻ + PF3 (L = PF3, trifluorophosphine)", "ωB97M-V": -0.08, "PBE0-D3(BJ)": -0.19, "r²SCAN-D4": -0.33, "B2GP-PLYP-D3(BJ)": -0.05}, {"member": "e⁻ + W(CO)4(PH3) → W(CO)4⁻ + PH3 (L = PH3, phosphine)", "ωB97M-V": -0.29, "PBE0-D3(BJ)": -0.35, "r²SCAN-D4": -0.53, "B2GP-PLYP-D3(BJ)": -0.19}, {"member": "e⁻ + W(CO)4(PMe3) → W(CO)4⁻ + PMe3 (L = PMe3, trimethylphosphine)", "ωB97M-V": 0.3, "PBE0-D3(BJ)": 0.26, "r²SCAN-D4": 0.08, "B2GP-PLYP-D3(BJ)": 0.47}, {"member": "e⁻ + W(CO)4(NH3) → W(CO)4⁻ + NH3 (L = NH3, ammine)", "ωB97M-V": -0.34, "PBE0-D3(BJ)": -0.49, "r²SCAN-D4": -0.6, "B2GP-PLYP-D3(BJ)": -0.37}, {"member": "e⁻ + W(CO)4(NMe3) → W(CO)4⁻ + NMe3 (L = NMe3, trimethylamine)", "ωB97M-V": -0.13, "PBE0-D3(BJ)": -0.3, "r²SCAN-D4": -0.4, "B2GP-PLYP-D3(BJ)": -0.03}, {"member": "e⁻ + W(CO)4(py) → W(CO)4⁻ + pyridine (L = py, pyridine)", "ωB97M-V": -0.13, "PBE0-D3(BJ)": -0.25, "r²SCAN-D4": -0.34, "B2GP-PLYP-D3(BJ)": -0.03}, {"member": "e⁻ + W(CO)4(NCMe) → W(CO)4⁻ + MeCN (L = NCMe, acetonitrile)", "note": "W(CO)4(NCMe) has 1 further W–C contact at a bonding distance (2.12 Å).", "ωB97M-V": -0.19, "PBE0-D3(BJ)": -0.35, "r²SCAN-D4": -0.44}, {"member": "e⁻ + W(CO)4(OH2) → W(CO)4⁻ + H2O (L = OH2, aqua)", "ωB97M-V": -0.7, "PBE0-D3(BJ)": -0.9, "r²SCAN-D4": -0.98, "B2GP-PLYP-D3(BJ)": -0.77}, {"member": "e⁻ + W(CO)4(thf) → W(CO)4⁻ + THF (L = thf, tetrahydrofuran)", "ωB97M-V": -0.3, "PBE0-D3(BJ)": -0.5, "r²SCAN-D4": -0.57, "B2GP-PLYP-D3(BJ)": -0.25}, {"member": "e⁻ + W(CO)4(SMe2) → W(CO)4⁻ + Me2S (L = SMe2, dimethyl sulfide)", "ωB97M-V": -0.18, "PBE0-D3(BJ)": -0.26, "r²SCAN-D4": -0.39, "B2GP-PLYP-D3(BJ)": -0.06}]}, {"quantity": "the threshold at 0 K of dissociative attachment, with the electron on what is lost, in eV", "methods_and_checks": ["A threshold is the least energy that an electron has to bring for the parts at rest, with no barrier or resonance calculated, and a negative one means that the step gives out energy. Single points in PySCF, in a triple-zeta basis with diffuse functions (quadruple zeta for CCSD(T)), on ωB97X-D3(BJ) structures, with a shared spin–orbit shift and, unless the value is vertical, zero-point energy. A member may never have been made. Each ion has the lowest form that any start reached. Other isomers weren't searched for, and may lie lower. Thresholds of attachment aren't checked against measurements."], "members": [{"member": "e⁻ + W(CO)4(CNMe) → W(CO)4 + CNMe⁻ (as loosely held pieces) (L = CNMe, methyl isocyanide)", "note": "CNMe⁻ has 1 stretched or broken N–C bond (3.40 Å). Without the long bond, its pieces are CN (Hirshfeld charge -0.92) and CH3 (Hirshfeld charge -0.08). So this value isn't comparable with an intact ion's.", "ωB97M-V": 2.29, "PBE0-D3(BJ)": 2.56, "r²SCAN-D4": 2.37, "B2GP-PLYP-D3(BJ)": 2.45}, {"member": "e⁻ + W(CO)4(PF3) → W(CO)4 + PF3⁻ (L = PF3, trifluorophosphine)", "ωB97M-V": 2.13, "PBE0-D3(BJ)": 2.05, "r²SCAN-D4": 2.0, "B2GP-PLYP-D3(BJ)": 2.27}], "agreement": {"margin": 0.05, "all methods": {"on_each_member's_sign": {"agree": 2, "disagree": 0}, "on_each_pair's_order": {"agree": 1, "disagree": 0}}, "PBE0-D3(BJ) against ωB97M-V": {"on_each_member's_sign": {"agree": 2, "disagree": 0}, "on_each_pair's_order": {"agree": 1, "disagree": 0}, "mean_difference": 0.095, "mean_absolute_difference_as_percent_of_the_mean_size": 7.9, "mean_absolute_difference_in_changes_between_members_as_percent_of_their_mean_size": 218.7}, "r²SCAN-D4 against ωB97M-V": {"on_each_member's_sign": {"agree": 2, "disagree": 0}, "on_each_pair's_order": {"agree": 1, "disagree": 0}, "mean_difference": -0.025, "mean_absolute_difference_as_percent_of_the_mean_size": 4.8, "mean_absolute_difference_in_changes_between_members_as_percent_of_their_mean_size": 131.2}, "B2GP-PLYP-D3(BJ) against ωB97M-V": {"on_each_member's_sign": {"agree": 2, "disagree": 0}, "on_each_pair's_order": {"agree": 1, "disagree": 0}, "mean_difference": 0.15, "mean_absolute_difference_as_percent_of_the_mean_size": 6.8, "mean_absolute_difference_in_changes_between_members_as_percent_of_their_mean_size": 12.5}}}]}